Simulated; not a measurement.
{"formula": "Ra2La2Mn4O11", "space_group": "Cmmm", "property": "band gap", "method": {"name": "HSE06, without phonons or spin–orbit coupling, but for the values that name the coupling", "program": "dft", "known_error": "In our tests on 44 magnetic insulators of 3d metals, HSE06 missed the measured gap, mostly an edge of absorption, by 0.7 eV on average, and was usually too wide."}, "notes": ["Whether the gap is direct is judged in the zone of the magnetic cell, which is twice as large as the crystal's primitive cell and folds its bands.", "HSE06 can hold up moments and open a false gap in a compound that is really a metal, as many with one d electron or a mixed valence are.", "That is with the moments along c, and is only an estimate, since a magnet's band edges may be other states in the two methods.", "The remaining notes are on the crystal's structure and ground state.", "Nearly all the compounds of Ra from which the hull is built are copies of like elements' compounds, so a missing competing phase is likelier than usual.", "r²SCAN+U can choose the wrong magnetic order, or give one to a crystal that really has none."], "values": {"band_gap_eV": 1.64, "gap_type": "indirect", "least_direct_gap_eV": 2.47, "band_gap_with_spin_orbit_eV": 1.64, "sizes_of_the_largest_moments_within_atomic_spheres_μB": {"Mn": 3.3}}, "structure": {"cell": {"a": 8.299, "b": 15.607, "c": 3.893}, "sites": [["Ra", "4e", 0.25, 0.25, 0], ["La", "4g", 0.2672, 0, 0], ["Mn", "4j", 0, 0.1185, 0.5], ["Mn", "4j", 0, 0.3761, 0.5], ["O", "2c", 0.5, 0, 0.5], ["O", "4i", 0, 0.0944, 0], ["O", "4i", 0, 0.3848, 0], ["O", "4j", 0, 0.2544, 0.5], ["O", "8q", 0.2285, 0.1047, 0.5]], "relaxed_in": "r²SCAN+U (U = 1.7 eV on Mn)", "starting_structure": "a guess, made by putting other elements into another crystal's structure, with its cell estimated from like compounds, by learned potentials and a fit to DFT's volumes"}, "ground_state": {"method": "r²SCAN+U", "program": "dft", "energy_above_hull_meV_per_atom": 0, "band_gap_eV": 0.35, "band_gap_with_spin_orbit_eV": 0.35, "magnetic_order": "antiferromagnetic"}, "notes_on_the_results": {"notes": ["Spin–orbit coupling doesn't change the gap in r²SCAN+U on this structure, and so is taken not to change HSE06's."]}, "run_times": {"this_property": ["HSE06 single point with band energies (38 atoms, 10 k-points, bands at 3 k-points, spin-polarised): 74 s on 32 vCPUs (Intel Xeon)."]}}